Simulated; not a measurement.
{"formula": "KMnBr3", "space_group": "Pnma", "property": "effective masses", "method": {"name": "r²SCAN+U+rVV10 without spin–orbit coupling or phonons, as the bare bands' conductivity masses, averaged over each edge's carriers at 300 K", "program": "The DFT code and BoltzTraP2 26.3.1"}, "notes": ["A carrier's mass is the harmonic mean over directions.", "The distance to the next band is the least at one k-point, among the states within 0.1 eV of the edge.", "The moments are held in their order, which a real crystal may have lost at 300 K. Another order, even of nearly the same energy, can halve or double a heavy mass.", "Values are capped at 50 mₑ. A heavier mass is only rough, and the interpolation's noise can make it far too light.", "These masses can depend strongly on the U, and with the same U two codes differed by a quarter in one of our tests. Real carriers in such a crystal may hop as small polarons, which are left out.", "Coordinates of k are in the reciprocal axes of the conventional cell.", "The remaining notes are on the crystal's structure and ground state.", "In our tests on five chlorides and bromides, the gap in r²SCAN with a U was up to 1.5 eV too narrow.", "r²SCAN+U+rVV10 can choose the wrong magnetic order, or give one to a crystal that really has none."], "caution": "Some of these results are doubtful; see the notes after them.", "values": {"electron_mass_mₑ": 1.7, "electron_masses_by_direction_mₑ": {"along b": 0.72, "along a": 3.0, "along c": "over 50"}, "electron_density_of_states_mass_mₑ": 2.4, "effective_density_of_conduction_states_at_300_K_per_cm3": 9.6e+19, "conduction_bottom_at": "Γ", "distance_to_the_next_conduction_band_of_its_spin_eV": 0.12, "hole_mass_mₑ": 4.2, "hole_masses_by_direction_mₑ": {"along a": 3.1, "along b": 3.4, "along c": 9.5}, "hole_density_of_states_mass_mₑ": 3.9, "effective_density_of_valence_states_at_300_K_per_cm3": 1.9e+20, "valence_top_at": "zone-boundary point k = (0.5, 0, 0)", "distance_to_the_next_valence_band_of_its_spin_eV": 0.06}, "structure": {"cell": {"a": 9.228, "b": 4.044, "c": 15.025}, "sites": [["K", "4c", 0.0662, 0.25, 0.1754], ["Mn", "4c", 0.3347, 0.25, 0.9445], ["Br", "4c", 0.2145, 0.25, 0.7892], ["Br", "4c", 0.3315, 0.25, 0.5078], ["Br", "4c", 0.4774, 0.25, 0.1033]], "relaxed_in": "r²SCAN+U+rVV10 (U = 1.7 eV on Mn)", "starting_structure": "a calculated one from the Materials Project"}, "ground_state": {"method": "r²SCAN+U+rVV10", "program": "dft", "energy_above_hull_meV_per_atom": 0, "magnetic_order": "antiferromagnetic"}, "notes_on_the_results": {"notes": ["Electrons, whose edge lies at Γ: 0.72 mₑ along b, 2.95 along a and 68000 along c, with a harmonic mean of 1.74. Their density-of-states mass, with all bands and valleys, is 2.44 mₑ. At the edge's own wavevector, the next band of its spin lies 0.26 eV higher. Among the states within 0.1 eV of the edge, that vertical distance falls to about 0.12 eV.", "The remaining notes are on the crystal's structure and ground state.", "Learned potentials relaxed some other structures of this formula and put them higher, and DFT didn't calculate them, so one may still be lower."], "on_the_method": {"known_error": "We have no test on magnets or on bands as narrow as its holes', whose masses depend strongly on the functional and the U, and whose real carriers often hop as small polarons."}}, "run_times": {"this_property": ["r²SCAN+U+rVV10 single point with band energies, 6 runs (20 atoms, 72 k-points, spin-polarised): from 16 s (bands at 1 k-point) to 2.1 min (bands at 320 k-points) on 16 vCPUs (AMD EPYC), summing to 6.6 min.", "BoltzTraP2, band interpolation and Boltzmann transport (20 atoms, 16 bands, 481 irreducible k-points): 6 s on 4 vCPUs (AMD EPYC).", "Together these used 1.8 vCPU-hours."]}}